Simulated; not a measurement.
{"formula": "CaVP4O12", "space_group": "C2/c", "property": "magnetic ground state among collinear orders", "method": {"name": "r²SCAN+U (U = 1 eV on V)", "program": "dft", "known_error": "On oxides and halides with a U in our tests, it told rightly whether a magnet has a net moment or is an antiferromagnet in 158 of 184, missed measured ordered moments by 0.3 μB on average, and gave an order to 10 of 11 that really have none. Its competing phases and elements may have used any of our builds. Put on one zero, their energies agreed within 0.13 meV per atom in nine of ten, but about one magnetic run in fifty ended in another state."}, "notes": ["The moments are spins alone, and a site's is that within a sphere whose radius is about 0.4 of its atom's shortest bond.", "In our tests on oxides, the gap in r²SCAN with a U missed measured ones by 0.5 eV on average, and was about as often too wide as too narrow."], "caution": "Some of these results are doubtful; see the notes after them.", "structure": {"cell": {"a": 12.286, "b": 8.726, "c": 10.083, "beta": 118.83}, "sites": [["Ca", "4e", 0, 0.5491, 0.25], ["V", "4c", 0.25, 0.25, 0], ["P", "8f", 0.0045, 0.2214, 0.4721], ["P", "8f", 0.1908, 0.0034, 0.6947], ["O", "8f", 0.0379, 0.3607, 0.4178], ["O", "8f", 0.0534, 0.2394, 0.9265], ["O", "8f", 0.0841, 0.1164, 0.1703], ["O", "8f", 0.1256, 0.1168, 0.5534], ["O", "8f", 0.2119, 0.4198, 0.8276], ["O", "8f", 0.2311, 0.0834, 0.8393]], "relaxed_in": "r²SCAN+U (U = 1 eV on V)", "starting_structure": "a calculated one from the Materials Project"}, "values": {"magnetic_order": "ferromagnetic", "kind_of_order_is_decided_in_this_method": false, "net_moment_μB_per_formula_unit": 3.0, "magnetisation_T": 0.15, "site_moments_μB": {"V": 2.27}, "list_of_orders": [{"order": "spins opposed in all of the V–V pairs at 5.77 Å and none at 6.67 Å", "energy_meV_per_magnetic_atom": -0.1}, {"order": "spins opposed in all of the V–V pairs at 5.77 Å and half at 6.67 Å", "energy_meV_per_magnetic_atom": 0.0}, {"order": "parallel spins", "energy_meV_per_magnetic_atom": 0}, {"order": "spins opposed in half of the V–V pairs at 5.77 Å and half at 6.67 Å", "energy_meV_per_magnetic_atom": 0.0}]}, "ground_state": {"method": "r²SCAN+U", "program": "dft", "energy_above_hull_meV_per_atom": 10}, "notes_on_the_results": {"notes": ["By their coarse meshes of k-points, the list's energies can be several meV off.", "The lowest orders that were compared lie within 1 meV per magnetic atom of each other, so in this method the crystal would order only below about 10 K, if at all, unless other pairs of spins couple more strongly.", "The magnetic order is undecided, since the lowest states are too close to rank with confidence. One of them has opposed spins and no net moment, and the values are for another.", "This is the lowest state found from eight collinear starts. The list's distances and energies, per V, are from rougher runs with fewer k-points, on the structure relaxed from parallel spins. The differences below zero are too small for those runs to tell, and the lowest had no final run. The gap depends on the order: in r²SCAN+U and on the same k-points, another state, with opposed spins and no net moment, has a gap that is 0.15 eV wider. The list leaves out further states, from 0.0 up."]}}